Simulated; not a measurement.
{"formula": "ZrTiN", "space_group": "Pmmn", "property": "phonon-limited electrical resistivity", "method": {"name": "Harmonic phonons and their coupling to the electrons by linear response in r²SCAN, without spin–orbit coupling, and then the Boltzmann equation, whose result our own script scales to the converged plasma energy", "program": "dft", "known_error": "In our tests it gave 0.35 to 1.6 times the measured resistivities of 37 compounds, and typically 0.85 times."}, "notes": ["The mesh of phonons stands for a supercell 12 Å wide. The electrons' smearing of 0.4 eV, with which the phonons were calculated, can hide a weak charge-density wave. For the sums over the Fermi surface, the phonons and their coupling were interpolated onto a much denser mesh.", "The resistivity that is given without an axis is the inverse of the conductivity's mean over directions, the mean free path is a mean too, and the plasma energy a root mean square.", "In our tests on 20 superconductors, λ in r²SCAN was typically 1.5 times the value inferred from experiment."], "values": {"resistivity_300K_microohm_cm": 41, "resistivity_by_axis_300K_microohm_cm": {"a": 29, "b": 44, "c": 64}, "resistivity_rise_300K_percent_per_K": 0.4, "resistivity_77K_microohm_cm": 4.9, "resistivity_of_8nm_wire_along_best_of_three_axes_300K_microohm_cm": 37, "current_weighted_mean_free_path_300K_nm": 3.4, "drude_lifetime_300K_fs": 7.9, "electronic_thermal_conductivity_by_wiedemann_franz_300K_W_per_m_K": 18, "plasma_energy_eV": 3.9, "plasma_energy_by_axis_eV": {"a": 4.6, "b": 3.7, "c": 3.2}, "root_mean_square_fermi_speed_1e6_m_per_s": 0.38, "states_of_both_spins_at_fermi_level_per_eV_per_atom": 0.59, "electron_phonon_coupling_lambda": 0.58, "transport_electron_phonon_coupling": 0.6, "phonon_energy_below_which_half_of_the_transport_coupling_lies_meV": 20, "phonon_energy_below_which_half_of_the_resistivity_at_77K_lies_meV": 18}, "structure": {"origin_choice": 2, "cell": {"a": 3.187, "b": 4.108, "c": 6.624}, "sites": [["Zr", "2a", 0.25, 0.25, 0.1428], ["Ti", "2a", 0.25, 0.25, 0.5945], ["N", "2b", 0.25, 0.75, 0.6163]], "relaxed_in": "r²SCAN", "starting_structure": "a calculated one from the Alexandria database"}, "ground_state": {"method": "r²SCAN", "program": "dft", "energy_above_hull_meV_per_atom": 73, "magnetic_order": "none"}, "notes_on_the_results": {"notes": ["In μΩ cm, the resistivity is 1207 times the transport coupling, λ_tr, over the square of the plasma energy in eV, times 0.89 for how fully 300 K excites the phonons, and times 0.96 for the rest: the current favours the states that scatter least, and the bands change within kT of the Fermi level. The rise with temperature and the value at 77 K are by Ziman's formula, which at 77 K lay 10 to 80% above the full Boltzmann equation in our tests.", "The wire is a square one along a, the best of three directions at right angles, whose walls scatter every electron diffusely. Wires in other directions may differ: in our two tests on cubic metals, they gave up to 7% more in NiAl, and about twice as much in ReO₃.", "The mean free path isn't scaled to the converged plasma energy, and its convergence with the mesh for the Fermi surface wasn't checked. With an eighth of the points on the mesh for the Fermi surface, the resistivity comes out 3% lower, and changes by up to 4% along single directions, and the wire's differs by 1%. The full mesh's density of states is within 3% of the converged one. The phonons' own mesh wasn't refined. At q = (0, 0, 0.5), q = (0, 0.5, 0), q = (0, 0.5, 0.5), q = (0.5, 0, 0), q = (0.5, 0.5, 0) and q = (0.5, 0.5, 0.5) in the reciprocal axes of the cell that is given, where a distortion would double the primitive cell, the phonons are merely interpolated, so an instability there could be missed."]}, "run_times": {"this_property": ["r²SCAN single point, 2 runs (6 atoms): 7 s (990 k-points) and 8 s (108 k-points) on 4 vCPUs.", "r²SCAN relaxation (6 atoms, 432 k-points, 4 steps): 7 s on 4 vCPUs (Intel Xeon 6975P-C).", "r²SCAN DFPT electron–phonon coupling with its ground state, Boltzmann resistivity and Eliashberg equations (6 atoms, 486 k-points, 18-point q-mesh, 9,216-point fine k- and q-mesh): 24 min on 60 vCPUs (AMD EPYC).", "Together these used 24 vCPU-hours."]}}